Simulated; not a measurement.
{"formula": "BiCuTe2", "space_group": "Pnma", "property": "Bader charges", "method": {"name": "r²SCAN+rVV10, with Bader's analysis of the density", "program": "our DFT code", "known_error": "In our tests on over 100 crystals, our DFT code's and VASP's mean charges of an element differed by 0.01 e in the median, and by about 0.3 e at most, in perchlorates, where our DFT code's match a calculation with all the electrons."}, "notes": ["A Bader charge is not an oxidation state: in a salt it's usually smaller, and in an alloy it also counts how the atoms share the space.", "Our own script averages the atoms' charges, and gives any maximum of the density on a bond between two like atoms of a non-metal or metalloid to those atoms.", "The values leave out spin–orbit coupling.", "The remaining notes are on the crystal's structure and ground state.", "The ground state's band edges weren't searched for again with spin–orbit coupling, so its gap with that may be too wide. The ground state's two gaps alone don't show whether spin–orbit coupling has inverted the bands.", "r²SCAN+rVV10 puts Cu's and Ag's filled d levels too high, so such a compound's gap is typically 0.6 to 1.1 eV too narrow, and can close.", "With spin–orbit coupling a gap in r²SCAN+rVV10 is usually too narrow, unless the bands are inverted, so it needn't be nearer the real one than the gap without."], "caution": "The crystal's structure or ground state is in some doubt; see the notes after the results.", "structure": {"cell": {"a": 6.949, "b": 4.354, "c": 15.689}, "sites": [["Bi", "4c", 0.224, 0.25, 0.0514], ["Cu", "4c", 0.2605, 0.25, 0.827], ["Te", "4c", 0.127, 0.25, 0.3981], ["Te", "4c", 0.3939, 0.25, 0.6741]], "relaxed_in": "r²SCAN+rVV10", "starting_structure": "a calculated one, made by putting other elements into a structure from the Materials Project or the Crystallography Open Database and relaxing it with the learned potential PET-OMat"}, "values": {"mean_charges_e": {"Bi": 0.67, "Cu": 0.21, "Te": -0.44}, "mean_basin_volumes_Å3": {"Bi": 29.3, "Cu": 16.3, "Te": 36.6}}, "ground_state": {"method": "r²SCAN+rVV10", "program": "our DFT code", "energy_above_hull_meV_per_atom": 50, "magnetic_order": "none"}, "notes_on_the_results": {"notes": ["The remaining notes are on the crystal's structure and ground state.", "Learned potentials relaxed some other structures of this formula and put them higher, and DFT didn't calculate them, so one may still be lower."]}, "run_times": {"this_property": ["Our DFT code, r²SCAN+rVV10 single point with Bader charges (16 atoms, 84 k-points): 26 s on 16 vCPUs (Intel Xeon)."]}}